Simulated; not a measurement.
{"formula": "Y3Mg2CrS8", "space_group": "R-3m", "property": "band gap", "method": {"name": "HSE06, without phonons or spin–orbit coupling", "program": "dft", "known_error": "In our tests on 44 magnetic insulators of 3d metals, HSE06 missed the measured gap, mostly an edge of absorption, by 0.7 eV on average, and was usually too wide."}, "notes": ["Whether the gap is direct is judged in the zone of the magnetic cell, which is twice as large as the crystal's primitive cell and folds its bands.", "HSE06 can open a false gap in a magnetic chalcogenide, pnictide or intermetallic compound of V, Cr, Fe, Co or Ni that is really a metal, or make a real gap far too wide: in one of our tests three times the measured one.", "The remaining notes are on the crystal's structure and ground state.", "r²SCAN can choose the wrong magnetic order, or give one to a crystal that really has none."], "structure": {"cell": {"a": 7.756, "c": 18.717}, "sites": [["Y", "9d", 0.5, 0, 0.5], ["Mg", "6c", 0, 0, 0.3741], ["Cr", "3a", 0, 0, 0], ["S", "6c", 0, 0, 0.2455], ["S", "18h", 0.1533, 0.8467, 0.0771]], "relaxed_in": "r²SCAN", "starting_structure": "a calculated one from the Materials Project"}, "values": {"band_gap_eV": 2.3, "gap_type": "indirect", "least_direct_gap_eV": 2.47}, "ground_state": {"method": "r²SCAN", "program": "dft", "energy_above_hull_meV_per_atom": 60, "band_gap_eV": 1.65, "magnetic_order": "antiferromagnetic"}, "run_times": {"this_property": ["HSE06 single point with band energies (28 atoms, 12 k-points, bands at 7 k-points, spin-polarised): 37 s on 32 vCPUs (AMD EPYC)."]}}